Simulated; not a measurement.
{"formula": "Mg8Ga", "space_group": "I4/mmm", "property": "relaxed structure and formation energy", "method": {"name": "r²SCAN", "program": "dft", "known_error": "On alloys and other crystals with few anions or none in our tests, it missed measured formation enthalpies by 0.05 eV per atom and volumes by 1.5% on average. Its competing phases and elements may have used any of our builds. Put on one zero, their energies agreed within 0.13 meV per atom in nine of ten, but about one magnetic run in fifty ended in another state."}, "notes": ["A learned potential took the relaxation's first steps, and DFT finished it. No distortion of lower symmetry was looked for, except any that an order of spins or orbitals brings, so the crystal may be unstable against one.", "The hull is built from a list of measured and predicted phases of these elements, in the same method. Most of those were relaxed by a learned potential and then loosely by DFT, which in a few left the potential's cell as it was.", "The states at the Fermi level are averaged over about 0.1 eV.", "A label such as Mg1 counts that element's sites, in the structure's order.", "The formation energy is relative to hcp Mg and α-Ga.", "Our list of phases has no other structure of this formula, so none was compared."], "structure": {"cell": {"a": 9.378, "c": 4.41}, "sites": [["Mg", "8h", 0.3384, 0.3384, 0], ["Mg", "8i", 0.3279, 0, 0], ["Ga", "2a", 0, 0, 0]], "relaxed_in": "r²SCAN", "before_relaxation": {"source": "a calculated one from the Alexandria database", "space_group": "I4/mmm", "cell": {"a": 9.513, "c": 4.366}, "sites": [["Mg", "8h", 0.3377, 0.3377, 0], ["Mg", "8i", 0.3294, 0, 0], ["Ga", "2a", 0, 0, 0]]}}, "values": {"formation_energy_eV_per_atom": -0.02, "energy_above_hull_meV_per_atom": 35, "cohesive_energy_eV_per_atom": 1.86, "band_gap_eV": 0.0, "states_at_fermi_level_per_eV_per_atom": 0.35, "unenhanced_sommerfeld_coefficient_mJ_per_K2_per_mol_of_atoms": 0.83, "density_g_per_cm3": 2.26, "volume_Å3_per_atom": 21.55, "magnetic_order": "none", "dimensions_of_bonding": 3, "is_polar": false, "nearest_neighbours_Å": {"Mg–Mg": 3.03, "Mg–Ga": 3.07}, "neighbours": {"Mg1": "10 Mg at 3.03 to 3.22 Å and 2 Ga at 3.07 Å [cuboctahedron]", "Mg2": "1 Ga at 3.07 Å and 11 Mg at 3.10 to 3.23 Å [cuboctahedron]", "Ga": "12 Mg at 3.07 Å [cuboctahedron]"}, "lowest_mixture_of_other_formulas": [{"formula": "Mg", "share_of_atoms": 0.611}, {"formula": "Mg5Ga2", "space_group": "Ibam", "share_of_atoms": 0.389, "formation_energy_eV_per_atom": -0.142, "structure_is_from": "the Materials Project"}], "energy_above_that_mixture_meV_per_atom": 35}, "notes_on_the_results": {"notes": ["The relaxed crystal is itself among the listed phases, one from Alexandria.", "No moments survive from a start with parallel spins."]}, "run_times": {"relaxation_and_ground_state": ["The learned potential PET-MAD, first guess at the structure, which DFT may not use (9 atoms): 12 s on 4 vCPUs (Intel Xeon).", "r²SCAN single point, 4 runs (9 atoms): from 7 s (48 k-points, spin-polarised) to 27 s (648 k-points) on 4 vCPUs, summing to 67 s.", "r²SCAN relaxation (9 atoms, 192 k-points, 5 steps): 21 s on 4 vCPUs (Intel Xeon).", "r²SCAN relaxation (9 atoms, 648 k-points, 5 steps): 9 s on 16 vCPUs (Intel Xeon).", "r²SCAN single point with band energies (9 atoms, 320 k-points, bands at 129 k-points): 5 s on 16 vCPUs (AMD EPYC).", "Together these used 10 vCPU-minutes."]}}